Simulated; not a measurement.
{"series": "Crystals in Pm-3m with 1 Rh and 1 X in the primitive cell: Hall coefficients", "what_changes": "the element X, and at times its site or the structure's type", "about": "These values are gathered from the members' own records, and the series may have further members that aren't given here. A pair of members is compared in the methods that have both. The methods disagree on it if two put it in opposite orders, each by more than any stated margin, and it's otherwise too close to tell if one is within that margin. Signs are counted likewise. A percentage is null where the mean size is within the margin. Agreement between methods doesn't show that they're right.", "quantities": [{"quantity": "the mean weak-field Hall coefficient at 295 K, for equal mean free paths, in 1e-10 m³/C", "methods_and_checks": ["Plane-wave PAW DFT, on perfect crystals at zero pressure, some of which may really be disordered, or stable only at another pressure or temperature. The main method is r²SCAN. Every method takes the main one's 0 K lattice. The transport is semiclassical, and the scattering isn't calculated: all states are assumed to have equal paths. The mean is a third of the Hall tensor's trace, and is negative for electrons. Our Hall coefficients missed their lab check, which was fixed beforehand for equal paths. In 15 nonmagnetic compounds at room temperature, two of them silicides and none an aluminide, the main method's differed from the measured ones by a median 59%, with one sign wrong, and 5 of 14 elements' signs were wrong too. For equal times the compounds' differed by 57%, with no sign wrong. With the phonons' own scattering they differed by 39%, with no sign wrong, in the 14 that gave a value. Most of the measurements are of films or were read off figures, and three doubtful ones were left out. Other studies of three of our worst misses, which we looked for only afterwards, differ from those used by up to tenfold and lie nearer to ours, so these figures may overstate our errors up to twofold."], "members": [{"member": "RhBe (Pm-3m)", "note": "In HSE06 the program warned of a possible lower state, with a gap or unpaired spins, though true metals can get that warning too. None was searched for.", "r²SCAN": 1.41, "PBEsol": 1.39, "LAK": 1.42, "HSE06": 1.23, "r²SCAN with spin–orbit coupling": 1.4}, {"member": "MgRh (Pm-3m)", "note": "In HSE06 the program warned of a possible lower state, with a gap or unpaired spins, though true metals can get that warning too. None was searched for.", "r²SCAN": 0.94, "PBEsol": 1.04, "LAK": 0.977, "HSE06": 0.961, "r²SCAN with spin–orbit coupling": 0.955}, {"member": "RhAl (Pm-3m)", "note": "The mean Hall coefficient's sign depends on the scattering: r²SCAN's for equal paths is the opposite of that for equal times and the phonons' own scattering in r²SCAN, PBEsol and RPBE, and so may be wrong.", "r²SCAN": -2.04, "PBEsol": -1.99, "LAK": -2.16, "HSE06": -2.28, "r²SCAN with spin–orbit coupling": -2.03}, {"member": "ScRh (Pm-3m)", "note": "In r²SCAN its bands' parts of the mean Hall coefficient for equal paths nearly cancel, so unequal scattering could change even its sign.", "r²SCAN": 1.54, "PBEsol": 1.27, "LAK": 1.86, "HSE06": 1.96, "r²SCAN with spin–orbit coupling": 1.61}, {"member": "TiRh (Pm-3m)", "note": "In HSE06 the program warned of a possible lower state, with a gap or unpaired spins, though true metals can get that warning too. None was searched for. Its lattice has imaginary harmonic phonons at 295 K in r²SCAN, PBEsol and RPBE, of up to 12i meV. Whether the real crystal keeps this structure wasn't calculated. In r²SCAN, PBEsol and RPBE the program warned that its phonons hadn't converged with their meshes.", "r²SCAN": -0.996, "PBEsol": -1.05, "LAK": -0.916, "HSE06": -0.884, "r²SCAN with spin–orbit coupling": -0.921}, {"member": "RhZn (Pm-3m)", "note": "In HSE06 the program warned of a possible lower state, with a gap or unpaired spins, though true metals can get that warning too. None was searched for.", "r²SCAN": 1.59, "PBEsol": 1.66, "LAK": 1.58, "HSE06": 1.35, "r²SCAN with spin–orbit coupling": 1.65}, {"member": "RhGa (Pm-3m)", "note": "The mean Hall coefficient's sign depends on the scattering: r²SCAN's for equal paths is the opposite of that for equal times and the phonons' own scattering in r²SCAN, PBEsol and RPBE, and so may be wrong.", "r²SCAN": -2.21, "PBEsol": -2.14, "LAK": -2.25, "HSE06": -2.42, "r²SCAN with spin–orbit coupling": -2.21}, {"member": "YRh (Pm-3m)", "note": "The mean Hall coefficient's sign depends on the scattering: r²SCAN's for equal paths is the opposite of that for equal times and the phonons' own scattering in r²SCAN and PBEsol, and so may be wrong. In r²SCAN its bands' parts of the mean Hall coefficient for equal paths nearly cancel, so unequal scattering could change even its sign.", "r²SCAN": -0.258, "PBEsol": -0.607, "LAK": 0.246, "HSE06": 0.119, "r²SCAN with spin–orbit coupling": -0.133}, {"member": "RhIn (Pm-3m)", "note": "Its lattice has imaginary harmonic phonons at 295 K in r²SCAN, PBEsol and RPBE, of up to 2i meV. Whether the real crystal keeps this structure wasn't calculated. The mean Hall coefficient's sign depends on the scattering: r²SCAN's for equal paths is the opposite of that for equal times, and so may be wrong.", "r²SCAN": -1.85, "PBEsol": -1.75, "LAK": -2.04, "HSE06": -2.2, "r²SCAN with spin–orbit coupling": -1.89}, {"member": "LuRh (Pm-3m)", "note": "In r²SCAN its bands' parts of the mean Hall coefficient for equal paths nearly cancel, so unequal scattering could change even its sign. In PBEsol the Hall tensor's terms change sharply with energy, which our row of energies may not resolve, so at 295 K it may be 10% off or more.", "r²SCAN": 0.005, "PBEsol": -0.467, "LAK": 0.593, "HSE06": 0.521, "r²SCAN with spin–orbit coupling": 0.339}, {"member": "HfRh (Pm-3m)", "note": "In HSE06 the program warned of a possible lower state, with a gap or unpaired spins, though true metals can get that warning too. None was searched for. Its lattice has imaginary harmonic phonons at 295 K in r²SCAN, PBEsol and RPBE, of up to 3.8i meV. Whether the real crystal keeps this structure wasn't calculated. In r²SCAN, PBEsol and RPBE the program warned that its phonons hadn't converged with their meshes.", "r²SCAN": -0.818, "PBEsol": -0.903, "LAK": -0.725, "HSE06": -0.772, "r²SCAN with spin–orbit coupling": -0.751}], "agreement": {"margin": 0.05, "all methods": {"on_each_member's_sign": {"agree": 9, "disagree": 2}, "on_each_pair's_order": {"agree": 53, "disagree": 2}}, "PBEsol against r²SCAN": {"on_each_member's_sign": {"agree": 10, "disagree": 0, "too_close_to_tell": 1}, "on_each_pair's_order": {"agree": 53, "disagree": 1, "too_close_to_tell": 1}, "mean_difference": -0.0782, "mean_absolute_difference_as_percent_of_the_mean_size": 12.0, "mean_absolute_difference_in_changes_between_members_as_percent_of_their_mean_size": 12.7}, "LAK against r²SCAN": {"on_each_member's_sign": {"agree": 9, "disagree": 1, "too_close_to_tell": 1}, "on_each_pair's_order": {"agree": 54, "disagree": 0, "too_close_to_tell": 1}, "mean_difference": 0.116, "mean_absolute_difference_as_percent_of_the_mean_size": 14.6, "mean_absolute_difference_in_changes_between_members_as_percent_of_their_mean_size": 16.2}, "HSE06 against r²SCAN": {"on_each_member's_sign": {"agree": 9, "disagree": 1, "too_close_to_tell": 1}, "on_each_pair's_order": {"agree": 54, "disagree": 0, "too_close_to_tell": 1}, "mean_difference": 0.0247, "mean_absolute_difference_as_percent_of_the_mean_size": 19.9, "mean_absolute_difference_in_changes_between_members_as_percent_of_their_mean_size": 20.3}, "r²SCAN with spin–orbit coupling against r²SCAN": {"on_each_member's_sign": {"agree": 10, "disagree": 0, "too_close_to_tell": 1}, "on_each_pair's_order": {"agree": 54, "disagree": 0, "too_close_to_tell": 1}, "mean_difference": 0.0642, "mean_absolute_difference_as_percent_of_the_mean_size": 5.9, "mean_absolute_difference_in_changes_between_members_as_percent_of_their_mean_size": 5.9}}}, {"quantity": "the mean weak-field Hall coefficient at 295 K, for equal relaxation times, in 1e-10 m³/C", "methods_and_checks": ["Plane-wave PAW DFT, on perfect crystals at zero pressure, some of which may really be disordered, or stable only at another pressure or temperature. The main method is r²SCAN. Every method takes the main one's 0 K lattice. The transport is semiclassical, and the scattering isn't calculated: all states are assumed to have equal times. The mean is a third of the Hall tensor's trace, and is negative for electrons. Our Hall coefficients missed their lab check, which was fixed beforehand for equal paths. In 15 nonmagnetic compounds at room temperature, two of them silicides and none an aluminide, the main method's differed from the measured ones by a median 59%, with one sign wrong, and 5 of 14 elements' signs were wrong too. For equal times the compounds' differed by 57%, with no sign wrong. With the phonons' own scattering they differed by 39%, with no sign wrong, in the 14 that gave a value. Most of the measurements are of films or were read off figures, and three doubtful ones were left out. Other studies of three of our worst misses, which we looked for only afterwards, differ from those used by up to tenfold and lie nearer to ours, so these figures may overstate our errors up to twofold."], "members": [{"member": "RhBe (Pm-3m)", "note": "In HSE06 the program warned of a possible lower state, with a gap or unpaired spins, though true metals can get that warning too. None was searched for.", "r²SCAN": 1.11, "PBEsol": 1.1, "LAK": 1.13, "HSE06": 1.07, "r²SCAN with spin–orbit coupling": 1.13}, {"member": "MgRh (Pm-3m)", "note": "In HSE06 the program warned of a possible lower state, with a gap or unpaired spins, though true metals can get that warning too. None was searched for.", "r²SCAN": 0.493, "PBEsol": 0.498, "LAK": 0.563, "HSE06": 0.535, "r²SCAN with spin–orbit coupling": 0.545}, {"member": "RhAl (Pm-3m)", "note": "The mean Hall coefficient's sign depends on the scattering: r²SCAN's for equal paths is the opposite of that for equal times and the phonons' own scattering in r²SCAN, PBEsol and RPBE, and so may be wrong.", "r²SCAN": 1.13, "PBEsol": 1.07, "LAK": 1.23, "HSE06": 0.923, "r²SCAN with spin–orbit coupling": 1.18}, {"member": "ScRh (Pm-3m)", "note": "In r²SCAN its bands' parts of the mean Hall coefficient for equal paths nearly cancel, so unequal scattering could change even its sign.", "r²SCAN": 4.12, "PBEsol": 3.97, "LAK": 4.5, "HSE06": 4.28, "r²SCAN with spin–orbit coupling": 4.22}, {"member": "TiRh (Pm-3m)", "note": "In HSE06 the program warned of a possible lower state, with a gap or unpaired spins, though true metals can get that warning too. None was searched for. Its lattice has imaginary harmonic phonons at 295 K in r²SCAN, PBEsol and RPBE, of up to 12i meV. Whether the real crystal keeps this structure wasn't calculated. In r²SCAN, PBEsol and RPBE the program warned that its phonons hadn't converged with their meshes.", "r²SCAN": -0.736, "PBEsol": -0.875, "LAK": -0.521, "HSE06": -0.406, "r²SCAN with spin–orbit coupling": -0.669}, {"member": "RhZn (Pm-3m)", "note": "In HSE06 the program warned of a possible lower state, with a gap or unpaired spins, though true metals can get that warning too. None was searched for.", "r²SCAN": 1.44, "PBEsol": 1.51, "LAK": 1.4, "HSE06": 1.19, "r²SCAN with spin–orbit coupling": 1.49}, {"member": "RhGa (Pm-3m)", "note": "The mean Hall coefficient's sign depends on the scattering: r²SCAN's for equal paths is the opposite of that for equal times and the phonons' own scattering in r²SCAN, PBEsol and RPBE, and so may be wrong.", "r²SCAN": 0.631, "PBEsol": 0.319, "LAK": 1.1, "HSE06": 0.748, "r²SCAN with spin–orbit coupling": 0.658}, {"member": "YRh (Pm-3m)", "note": "The mean Hall coefficient's sign depends on the scattering: r²SCAN's for equal paths is the opposite of that for equal times and the phonons' own scattering in r²SCAN and PBEsol, and so may be wrong. In r²SCAN its bands' parts of the mean Hall coefficient for equal paths nearly cancel, so unequal scattering could change even its sign.", "r²SCAN": 1.04, "PBEsol": 0.348, "LAK": 2.02, "HSE06": 1.84, "r²SCAN with spin–orbit coupling": -0.059}, {"member": "RhIn (Pm-3m)", "note": "Its lattice has imaginary harmonic phonons at 295 K in r²SCAN, PBEsol and RPBE, of up to 2i meV. Whether the real crystal keeps this structure wasn't calculated. The mean Hall coefficient's sign depends on the scattering: r²SCAN's for equal paths is the opposite of that for equal times, and so may be wrong.", "r²SCAN": 1.81, "PBEsol": 1.79, "LAK": 1.82, "HSE06": 1.77, "r²SCAN with spin–orbit coupling": 1.85}, {"member": "LuRh (Pm-3m)", "note": "In r²SCAN its bands' parts of the mean Hall coefficient for equal paths nearly cancel, so unequal scattering could change even its sign. In PBEsol the Hall tensor's terms change sharply with energy, which our row of energies may not resolve, so at 295 K it may be 10% off or more.", "r²SCAN": 2.21, "PBEsol": 1.6, "LAK": 3.25, "HSE06": 2.96, "r²SCAN with spin–orbit coupling": 0.545}, {"member": "HfRh (Pm-3m)", "note": "In HSE06 the program warned of a possible lower state, with a gap or unpaired spins, though true metals can get that warning too. None was searched for. Its lattice has imaginary harmonic phonons at 295 K in r²SCAN, PBEsol and RPBE, of up to 3.8i meV. Whether the real crystal keeps this structure wasn't calculated. In r²SCAN, PBEsol and RPBE the program warned that its phonons hadn't converged with their meshes.", "r²SCAN": -0.654, "PBEsol": -0.809, "LAK": -0.451, "HSE06": -0.466, "r²SCAN with spin–orbit coupling": -0.522}], "agreement": {"margin": 0.05, "all methods": {"on_each_member's_sign": {"agree": 10, "disagree": 1}, "on_each_pair's_order": {"agree": 39, "disagree": 14, "too_close_to_tell": 2}}, "PBEsol against r²SCAN": {"on_each_member's_sign": {"agree": 11, "disagree": 0}, "on_each_pair's_order": {"agree": 50, "disagree": 3, "too_close_to_tell": 2}, "mean_difference": -0.188, "mean_absolute_difference_as_percent_of_the_mean_size": 14.5, "mean_absolute_difference_in_changes_between_members_as_percent_of_their_mean_size": 18.2}, "LAK against r²SCAN": {"on_each_member's_sign": {"agree": 11, "disagree": 0}, "on_each_pair's_order": {"agree": 49, "disagree": 4, "too_close_to_tell": 2}, "mean_difference": 0.313, "mean_absolute_difference_as_percent_of_the_mean_size": 22.9, "mean_absolute_difference_in_changes_between_members_as_percent_of_their_mean_size": 27.4}, "HSE06 against r²SCAN": {"on_each_member's_sign": {"agree": 11, "disagree": 0}, "on_each_pair's_order": {"agree": 49, "disagree": 5, "too_close_to_tell": 1}, "mean_difference": 0.168, "mean_absolute_difference_as_percent_of_the_mean_size": 19.0, "mean_absolute_difference_in_changes_between_members_as_percent_of_their_mean_size": 26.0}, "r²SCAN with spin–orbit coupling against r²SCAN": {"on_each_member's_sign": {"agree": 10, "disagree": 1}, "on_each_pair's_order": {"agree": 46, "disagree": 7, "too_close_to_tell": 2}, "mean_difference": -0.202, "mean_absolute_difference_as_percent_of_the_mean_size": 21.5, "mean_absolute_difference_in_changes_between_members_as_percent_of_their_mean_size": 33.8}}}, {"quantity": "the mean weak-field Hall coefficient at 295 K, for the phonons' own scattering, in 1e-10 m³/C", "methods_and_checks": ["Plane-wave PAW DFT, on perfect crystals at zero pressure, some of which may really be disordered, or stable only at another pressure or temperature. The main method is r²SCAN. The linearised Boltzmann equation was solved at 295 K, at each functional's own 0 K lattice and without spin–orbit coupling, with harmonic phonons and their couplings from density-functional perturbation theory. It leaves out thermal expansion, anharmonicity, defects and all other scattering. The mean is a third of the Hall tensor's trace, and is negative for electrons. Our Hall coefficients missed their lab check, which was fixed beforehand for equal paths. In 15 nonmagnetic compounds at room temperature, two of them silicides and none an aluminide, the main method's differed from the measured ones by a median 59%, with one sign wrong, and 5 of 14 elements' signs were wrong too. For equal times the compounds' differed by 57%, with no sign wrong. With the phonons' own scattering they differed by 39%, with no sign wrong, in the 14 that gave a value. Most of the measurements are of films or were read off figures, and three doubtful ones were left out. Other studies of three of our worst misses, which we looked for only afterwards, differ from those used by up to tenfold and lie nearer to ours, so these figures may overstate our errors up to twofold."], "members": [{"member": "RhBe (Pm-3m)", "note": "In HSE06 the program warned of a possible lower state, with a gap or unpaired spins, though true metals can get that warning too. None was searched for.", "r²SCAN": 1.29, "PBEsol": 1.26, "RPBE": 1.33}, {"member": "MgRh (Pm-3m)", "note": "In HSE06 the program warned of a possible lower state, with a gap or unpaired spins, though true metals can get that warning too. None was searched for.", "r²SCAN": 1.04, "PBEsol": 1.13, "RPBE": 1.12}, {"member": "RhAl (Pm-3m)", "r²SCAN": 2.39, "PBEsol": 2.15, "RPBE": 2.28}, {"member": "ScRh (Pm-3m)", "note": "In r²SCAN and RPBE the resistivity hadn't converged with the scattering's mesh.", "r²SCAN": 1.67, "PBEsol": 1.75, "RPBE": 1.53}, {"member": "TiRh (Pm-3m)", "note": "In HSE06 the program warned of a possible lower state, with a gap or unpaired spins, though true metals can get that warning too. None was searched for. Its lattice has imaginary harmonic phonons at 295 K in r²SCAN, PBEsol and RPBE, of up to 12i meV. Whether the real crystal keeps this structure wasn't calculated. In r²SCAN, PBEsol and RPBE the program warned that its phonons hadn't converged with their meshes. There's no value in r²SCAN, PBEsol and RPBE."}, {"member": "RhZn (Pm-3m)", "note": "In HSE06 the program warned of a possible lower state, with a gap or unpaired spins, though true metals can get that warning too. None was searched for.", "r²SCAN": 1.55, "PBEsol": 1.64, "RPBE": 1.65}, {"member": "RhGa (Pm-3m)", "r²SCAN": 1.41, "PBEsol": 0.978, "RPBE": 0.771}, {"member": "YRh (Pm-3m)", "note": "In RPBE the program puts the Hall tensor's numerical error at over 5%. In r²SCAN, PBEsol and RPBE the resistivity hadn't converged with the scattering's mesh.", "r²SCAN": 0.926, "PBEsol": 0.725, "RPBE": -0.026}, {"member": "RhIn (Pm-3m)", "note": "Its lattice has imaginary harmonic phonons at 295 K in r²SCAN, PBEsol and RPBE, of up to 2i meV. Whether the real crystal keeps this structure wasn't calculated. There's no value in r²SCAN, PBEsol and RPBE."}, {"member": "LuRh (Pm-3m)", "note": "In r²SCAN, PBEsol and RPBE the resistivity hadn't converged with the scattering's mesh.", "r²SCAN": 1.05, "PBEsol": 1.07, "RPBE": 0.402}, {"member": "HfRh (Pm-3m)", "note": "In HSE06 the program warned of a possible lower state, with a gap or unpaired spins, though true metals can get that warning too. None was searched for. Its lattice has imaginary harmonic phonons at 295 K in r²SCAN, PBEsol and RPBE, of up to 3.8i meV. Whether the real crystal keeps this structure wasn't calculated. In r²SCAN, PBEsol and RPBE the program warned that its phonons hadn't converged with their meshes. There's no value in r²SCAN, PBEsol and RPBE."}], "agreement": {"margin": 0.05, "all methods": {"on_each_member's_sign": {"agree": 7, "disagree": 0, "too_close_to_tell": 1}, "on_each_pair's_order": {"agree": 23, "disagree": 4, "too_close_to_tell": 1}}, "PBEsol against r²SCAN": {"on_each_member's_sign": {"agree": 8, "disagree": 0}, "on_each_pair's_order": {"agree": 24, "disagree": 3, "too_close_to_tell": 1}, "mean_difference": -0.0779, "mean_absolute_difference_as_percent_of_the_mean_size": 10.4, "mean_absolute_difference_in_changes_between_members_as_percent_of_their_mean_size": 41.3}, "RPBE against r²SCAN": {"on_each_member's_sign": {"agree": 7, "disagree": 0, "too_close_to_tell": 1}, "on_each_pair's_order": {"agree": 24, "disagree": 3, "too_close_to_tell": 1}, "mean_difference": -0.284, "mean_absolute_difference_as_percent_of_the_mean_size": 23.9, "mean_absolute_difference_in_changes_between_members_as_percent_of_their_mean_size": 87.0}}}, {"quantity": "the transverse magnetoresistance at 295 K, in 10 T and for a path of 10 nm, in %", "methods_and_checks": ["Plane-wave PAW DFT, on perfect crystals at zero pressure, some of which may really be disordered, or stable only at another pressure or temperature. The main method is r²SCAN. Every method takes the main one's 0 K lattice. The transport is semiclassical, and the scattering isn't calculated: all states are assumed to have equal paths. It's a mean over three axes at right angles, and has no lab check."], "members": [{"member": "RhBe (Pm-3m)", "note": "In HSE06 the program warned of a possible lower state, with a gap or unpaired spins, though true metals can get that warning too. None was searched for.", "r²SCAN": 0.22, "PBEsol": 0.24, "LAK": 0.21, "HSE06": 0.17, "r²SCAN with spin–orbit coupling": 0.21}, {"member": "MgRh (Pm-3m)", "note": "In HSE06 the program warned of a possible lower state, with a gap or unpaired spins, though true metals can get that warning too. None was searched for.", "r²SCAN": 0.35, "PBEsol": 0.37, "LAK": 0.35, "HSE06": 0.32, "r²SCAN with spin–orbit coupling": 0.33}, {"member": "RhAl (Pm-3m)", "r²SCAN": 0.73, "PBEsol": 0.75, "LAK": 0.67, "HSE06": 0.68, "r²SCAN with spin–orbit coupling": 0.69}, {"member": "ScRh (Pm-3m)", "r²SCAN": 3.0, "PBEsol": 3.1, "LAK": 2.8, "HSE06": 2.7, "r²SCAN with spin–orbit coupling": 2.7}, {"member": "TiRh (Pm-3m)", "note": "In HSE06 the program warned of a possible lower state, with a gap or unpaired spins, though true metals can get that warning too. None was searched for. Its lattice has imaginary harmonic phonons at 295 K in r²SCAN, PBEsol and RPBE, of up to 12i meV. Whether the real crystal keeps this structure wasn't calculated. In r²SCAN, PBEsol and RPBE the program warned that its phonons hadn't converged with their meshes.", "r²SCAN": 0.85, "PBEsol": 0.84, "LAK": 0.89, "HSE06": 0.93, "r²SCAN with spin–orbit coupling": 0.68}, {"member": "RhZn (Pm-3m)", "note": "In HSE06 the program warned of a possible lower state, with a gap or unpaired spins, though true metals can get that warning too. None was searched for.", "r²SCAN": 0.19, "PBEsol": 0.22, "LAK": 0.2, "HSE06": 0.3, "r²SCAN with spin–orbit coupling": 0.17}, {"member": "RhGa (Pm-3m)", "r²SCAN": 0.48, "PBEsol": 0.47, "LAK": 0.48, "HSE06": 0.47, "r²SCAN with spin–orbit coupling": 0.46}, {"member": "YRh (Pm-3m)", "r²SCAN": 3.8, "PBEsol": 4.1, "LAK": 3.5, "HSE06": 3.4, "r²SCAN with spin–orbit coupling": 3.5}, {"member": "RhIn (Pm-3m)", "note": "Its lattice has imaginary harmonic phonons at 295 K in r²SCAN, PBEsol and RPBE, of up to 2i meV. Whether the real crystal keeps this structure wasn't calculated.", "r²SCAN": 0.75, "PBEsol": 0.72, "LAK": 0.76, "HSE06": 0.7, "r²SCAN with spin–orbit coupling": 0.74}, {"member": "LuRh (Pm-3m)", "r²SCAN": 3.7, "PBEsol": 3.7, "LAK": 3.5, "HSE06": 3.4, "r²SCAN with spin–orbit coupling": 3.1}, {"member": "HfRh (Pm-3m)", "note": "In HSE06 the program warned of a possible lower state, with a gap or unpaired spins, though true metals can get that warning too. None was searched for. Its lattice has imaginary harmonic phonons at 295 K in r²SCAN, PBEsol and RPBE, of up to 3.8i meV. Whether the real crystal keeps this structure wasn't calculated. In r²SCAN, PBEsol and RPBE the program warned that its phonons hadn't converged with their meshes.", "r²SCAN": 0.72, "PBEsol": 0.74, "LAK": 0.73, "HSE06": 0.75, "r²SCAN with spin–orbit coupling": 0.59}], "agreement": {"margin": 0.01, "all methods": {"on_each_member's_sign": {"agree": 11, "disagree": 0}, "on_each_pair's_order": {"agree": 48, "disagree": 5, "too_close_to_tell": 2}}, "PBEsol against r²SCAN": {"on_each_member's_sign": {"agree": 11, "disagree": 0}, "on_each_pair's_order": {"agree": 52, "disagree": 2, "too_close_to_tell": 1}, "mean_difference": 0.0418, "mean_absolute_difference_as_percent_of_the_mean_size": 3.8, "mean_absolute_difference_in_changes_between_members_as_percent_of_their_mean_size": 5.5}, "LAK against r²SCAN": {"on_each_member's_sign": {"agree": 11, "disagree": 0}, "on_each_pair's_order": {"agree": 52, "disagree": 0, "too_close_to_tell": 3}, "mean_difference": -0.0636, "mean_absolute_difference_as_percent_of_the_mean_size": 5.7, "mean_absolute_difference_in_changes_between_members_as_percent_of_their_mean_size": 8.2}, "HSE06 against r²SCAN": {"on_each_member's_sign": {"agree": 11, "disagree": 0}, "on_each_pair's_order": {"agree": 51, "disagree": 2, "too_close_to_tell": 2}, "mean_difference": -0.0882, "mean_absolute_difference_as_percent_of_the_mean_size": 9.5, "mean_absolute_difference_in_changes_between_members_as_percent_of_their_mean_size": 12.7}, "r²SCAN with spin–orbit coupling against r²SCAN": {"on_each_member's_sign": {"agree": 11, "disagree": 0}, "on_each_pair's_order": {"agree": 52, "disagree": 1, "too_close_to_tell": 2}, "mean_difference": -0.147, "mean_absolute_difference_as_percent_of_the_mean_size": 11.0, "mean_absolute_difference_in_changes_between_members_as_percent_of_their_mean_size": 13.2}}}]}